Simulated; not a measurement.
{"formula": "Ga2SbP", "space_group": "P-4m2", "property": "electric field gradients and quadrupole couplings", "method": {"name": "r²SCAN+rVV10", "program": "dft", "known_error": "In our tests on 74 crystals, 83 quadrupole couplings of various elements lay typically 10% from the measured ones, and within 25% four times in five, though small ones can be far off."}, "notes": ["The gradients are for atoms at rest. Vzz is the tensor's principal value of largest size. A coupling is the size of eQVzz/h, for the isotope's tabulated quadrupole moment Q (Stone, IAEA, INDC(NDS)-0833, 2021).", "Spin–orbit coupling is left out, which can move the gradients at and beside Sb. In our tests it moved some heavy elements' by next to nothing, and Bi's in Bi₂Se₃ by over half.", "The remaining notes are on the crystal's structure and ground state.", "With spin–orbit coupling a gap in r²SCAN+rVV10 is usually too narrow, so it needn't be nearer the real one than the gap without."], "caution": "The crystal's structure or ground state is in some doubt; see the notes after the results.", "structure": {"cell": {"a": 4.075, "c": 5.787}, "sites": [["Ga", "2g", 0, 0.5, 0.2761], ["Sb", "1a", 0, 0, 0], ["P", "1c", 0.5, 0.5, 0.5]], "relaxed_in": "r²SCAN+rVV10", "starting_structure": "a calculated one from the Open Quantum Materials Database"}, "values": {"sites": {"Ga": {"Vzz_1e21_V_per_m2": -0.87, "asymmetry": 0.24, "isotope": "69Ga", "quadrupole_coupling_size_MHz": 3.61, "highest_NQR_line_MHz": 1.82}, "Sb": {"Vzz_1e21_V_per_m2": 4.67, "asymmetry": 0.0, "Vzz_axis": "along c", "isotope": "121Sb", "quadrupole_coupling_size_MHz": 61.3, "highest_NQR_line_MHz": 18.4}, "P": {"Vzz_1e21_V_per_m2": -1.44, "asymmetry": 0.0}}}, "ground_state": {"method": "r²SCAN+rVV10", "program": "dft", "energy_above_hull_meV_per_atom": 77, "magnetic_order": "none"}, "notes_on_the_results": {"notes": ["By Löwdin's projections, Sb's p orbital along the axis of Vzz holds 1.12 electrons, and the two across it 1.15 each on average. These counts move charge from anions to cations, so they compare only between sites with like neighbours, and to about 0.03 electron. In our tests an imbalance of under 0.2 electron followed the gradient poorly.", "The remaining notes are on the crystal's structure and ground state.", "In r²SCAN+rVV10, a gap as narrow as this crystal's is often half the real one, or less."]}, "run_times": {"this_property": ["r²SCAN+rVV10 single point with electric field gradients (4 atoms, 392 k-points): 7 s on 4 vCPUs (AMD EPYC).", "r²SCAN+rVV10 single point (4 atoms, 392 k-points): 8 s on 4 vCPUs (AMD EPYC).", "Together these used 60 vCPU-seconds."]}}